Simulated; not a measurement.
{"formula": "SrCa(CO3)2", "space_group": "Pmc2_1", "property": "large polarons", "method": {"name": "r²SCAN, by Fröhlich's model and Feynman's solution of it, from the band masses, the Born charges and the vibrations at Γ", "program": "dft", "known_error": "In our tests on six simple semiconductors and halides, the electrons' coupling lay within 20% of the value that follows from measurements in five (listed by Devreese, arXiv:cond-mat/0004497) and was half of it in CuCl (whose measured phonon we took from memory), and holes, edges of d or f bands and compounds of Pb, Bi or Po weren't tested."}, "notes": ["Masses are in electron masses, at the polar phonons' energy from each band edge, and α is the Fröhlich coupling. The model leaves out short-range forces, which can trap a carrier whatever its α.", "Here k is in the reciprocal vectors of the cell that is given.", "The remaining notes are on the crystal's structure and ground state.", "The gap in r²SCAN is typically 20 to 30% too narrow, by our tests."], "structure": {"cell": {"a": 5.246, "b": 6.393, "c": 7.343}, "sites": [["Sr", "2a", 0, 0.1115, 0], ["Ca", "2b", 0.5, 0.4823, 0.2947], ["C", "2a", 0, 0.4139, 0.5835], ["C", "2b", 0.5, 0.0383, 0.3222], ["O", "2a", 0, 0.2436, 0.6702], ["O", "2b", 0.5, 0.1504, 0.881], ["O", "4c", 0.211, 0.4923, 0.041], ["O", "4c", 0.2884, 0.1372, 0.2967]], "relaxed_in": "r²SCAN", "starting_structure": "a calculated one from the Materials Project"}, "values": {"electron_frohlich_coupling": 4.37, "electron_polaron_binding_meV": 250, "electron_polaron_mass_m_e": 3.7, "hole_frohlich_coupling": 9.64, "hole_polaron_binding_meV": null, "hole_polaron_mass_m_e": null, "mean_longitudinal_polar_phonon_meV": 53}, "ground_state": {"method": "r²SCAN", "program": "dft", "energy_above_hull_meV_per_atom": 3, "magnetic_order": "none"}, "notes_on_the_results": {"notes": ["ε∞ is 2.69 and ε₀ is 7.92, and 1/ε∞ − 1/ε₀, as a mean over directions, is 0.245. The longitudinal polar modes that screen most lie between 27 and 192 meV. One mean stands for them only roughly.", "Electrons, at Γ: the conductivity mass is 1.0, and α uses ⟨√m⟩² = 1.1. Summed over the polar modes, α is 4.37, and with a mean phonon of 54 meV the length √(ħ/2mω) is 7.9 Å. The polaron is bound by 250 meV, and its mass is 3.7. With the band's anisotropy, the coupling adds to the polaron's mass, to first order, as α = 5.12 would in a round band. By direction and band, the masses run from about 0.63 to 3.1 or more, so one mass stands for them only roughly.", "Holes, at a point near k = (0, 0.33, 0): the conductivity mass is 4.5, and α uses ⟨√m⟩² = 5.4. Summed over the polar modes, α is 9.64, and with a mean phonon of 53 meV the length √(ħ/2mω) is 3.7 Å. The polaron is bound by 670 meV, and its mass is 610. With the band's anisotropy, the coupling adds to the polaron's mass, to first order, as α = 12.55 would in a round band. By direction and band, the masses run from about 1.9 to 15 or more, so one mass stands for them only roughly. The polaron's binding and mass count as no value, since so strongly coupled a carrier may well trap itself and hop, which a large polaron's model doesn't describe.", "Each band within 0.12 eV of an edge is calculated out to 0.4 Å⁻¹ from it, and interpolated smoothly between the calculated directions. The conductivity mass is from the carriers' mean squared speed in those bands, by Boltzmann's weights. Their kT is set to two fifths of the phonons' energy, so that a parabolic band's current would be carried at that energy.", "For the coupling and the range of masses, a band is taken as a parabola in each direction, which understates α and the polaron's mass where it flattens further out. Where it doesn't reach the phonons' energy, the parabola is fitted where it comes nearest to that, and is rough. In the coupling, a split-off band counts by its Boltzmann factor at 300 K, or is left out if it's over 0.04 eV away and flat in some direction. A polaron's mass is the conductivity mass times the factor that Feynman's whole solution gives for the ellipsoid that best fits its band."]}, "run_times": {"this_property": ["r²SCAN DFPT Γ-point phonons, permittivity and Born charges with their ground state (20 atoms, 54 k-points, 54-point k-mesh for the density and further k-points of its own for the field's response): 51 s on 16 vCPUs (AMD EPYC).", "r²SCAN single point with band energies, 2 runs (20 atoms, 54 k-points): 11 s (bands at 56 k-points) and 18 s (bands at 99 k-points) on 16 vCPUs (AMD EPYC).", "r²SCAN single point with band energies (20 atoms, 54 k-points, bands at 1 k-point): 16 s on 4 vCPUs (AMD EPYC).", "Together these used 22 vCPU-minutes."]}}